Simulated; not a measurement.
{"formula": "Mn2Te3O8", "space_group": "C2/c", "property": "Bader charges", "method": {"name": "r²SCAN+U (U = 1.7 eV on Mn), with Bader's analysis of the density", "program": "our DFT code", "known_error": "In our tests on over 100 crystals, our DFT code's and VASP's mean charges of an element differed by 0.01 e in the median, and by about 0.3 e at most, in perchlorates, where our DFT code's match a calculation with all the electrons."}, "notes": ["A Bader charge is not an oxidation state: in a salt it's usually smaller, and in an alloy it also counts how the atoms share the space.", "Our own script averages the atoms' charges, and gives any maximum of the density on a bond between two like atoms of a non-metal or metalloid to those atoms.", "The values leave out spin–orbit coupling.", "The remaining notes are on the crystal's structure and ground state.", "In our tests on oxides, the gap in r²SCAN with a U missed measured ones by 0.5 eV on average, and was about as often too wide as too narrow.", "r²SCAN+U can choose the wrong magnetic order, or give one to a crystal that really has none."], "structure": {"cell": {"a": 12.933, "b": 5.411, "c": 11.917, "beta": 97.97}, "sites": [["Mn", "8f", 0.2294, 0.1991, 0.3511], ["Te", "4e", 0, 0.8606, 0.25], ["Te", "8f", 0.1378, 0.1878, 0.0573], ["O", "8f", 0.0762, 0.0756, 0.3528], ["O", "8f", 0.1157, 0.113, 0.6416], ["O", "8f", 0.1967, 0.3598, 0.1874], ["O", "8f", 0.239, 0.4848, 0.9722]], "relaxed_in": "r²SCAN+U (U = 1.7 eV on Mn)", "starting_structure": "a calculated one from the Materials Project"}, "values": {"mean_charges_e": {"Mn": 1.58, "Te": 2.35, "O": -1.28}, "mean_basin_volumes_Å3": {"Mn": 10.5, "Te": 21.0, "O": 15.2}}, "ground_state": {"method": "r²SCAN+U", "program": "our DFT code", "energy_above_hull_meV_per_atom": 0, "magnetic_order": "antiferromagnetic"}, "run_times": {"this_property": ["Our DFT code, r²SCAN+U single point with Bader charges (52 atoms, 48 k-points, spin-polarised): 1.7 min on 16 vCPUs (AMD EPYC)."]}}